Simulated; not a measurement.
{"formula": "Ni2HfGeO6", "space_group": "R3", "property": "Bader charges", "method": {"name": "r²SCAN+U (U = 2.4 eV on Ni), with Bader's analysis of the density", "program": "our DFT code", "known_error": "In our tests on over 100 crystals, our DFT code's and VASP's mean charges of an element differed by 0.01 e in the median, and by about 0.3 e at most, in perchlorates, where our DFT code's match a calculation with all the electrons."}, "notes": ["A Bader charge is not an oxidation state: in a salt it's usually smaller, and in an alloy it also counts how the atoms share the space.", "Our own script averages the atoms' charges, and gives any maximum of the density on a bond between two like atoms of a non-metal or metalloid to those atoms.", "The values leave out spin–orbit coupling.", "The remaining notes are on the crystal's structure and ground state.", "In our tests on oxides of divalent Mn or Ni, the gap in r²SCAN with a U was mostly too narrow, by up to 1.8 eV.", "r²SCAN+U can choose the wrong magnetic order, or give one to a crystal that really has none."], "structure": {"cell": {"a": 5.088, "c": 13.811}, "sites": [["Ni", "3a", 0, 0, 0], ["Ni", "3a", 0, 0, 0.4951], ["Hf", "3a", 0, 0, 0.2031], ["Ge", "3a", 0, 0, 0.6987], ["O", "9b", 0.0331, 0.335, 0.7646], ["O", "9b", 0.0464, 0.6756, 0.272]], "relaxed_in": "r²SCAN+U (U = 2.4 eV on Ni)", "starting_structure": "a calculated one from the Alexandria database"}, "values": {"mean_charges_e": {"Ni": 1.31, "Hf": 2.71, "Ge": 2.54, "O": -1.31}, "mean_basin_volumes_Å3": {"Ni": 8.9, "Hf": 9.9, "Ge": 6.2, "O": 11.6}}, "ground_state": {"method": "r²SCAN+U", "program": "our DFT code", "energy_above_hull_meV_per_atom": 88, "magnetic_order": "ferrimagnetic"}, "notes_on_the_results": {"notes": ["The remaining notes are on the crystal's structure and ground state.", "Its opposed Ni moments are equal, as in an antiferromagnet, and it counts as ferrimagnetic only because no symmetry relates their sites."]}, "run_times": {"this_property": ["Our DFT code, r²SCAN+U single point with Bader charges (10 atoms, 8×8×8 k-mesh, spin-polarised): 38 s on 16 vCPUs (Intel Xeon)."]}}